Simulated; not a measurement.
{"formula": "Cs2PbBr6", "space_group": "Fm-3m", "property": "band gap", "method": {"name": "HSE06, without phonons or spin–orbit coupling, but for the values that name the coupling", "program": "dft", "known_error": "In our tests on 150 semiconductors to which it gave 1 to 4 eV, HSE06 missed the measured gap by 0.3 eV on average, and was up to about 1 eV too narrow in ionic ones."}, "notes": ["The change that spin–orbit coupling makes to the gap is from HSE06 made self-consistent with it.", "In our tests on 16 gaps under 4 eV, HSE06 with the coupling was 0.2 eV narrower than measured on average, and it can be 1 eV narrower in an ionic crystal."], "structure": {"cell": {"a": 10.86}, "sites": [["Cs", "8c", 0.25, 0.25, 0.25], ["Pb", "4a", 0, 0, 0], ["Br", "24e", 0.2499, 0, 0]], "relaxed_in": "r²SCAN+rVV10", "starting_structure": "a calculated one from the Materials Project"}, "values": {"band_gap_eV": 1.12, "gap_type": "direct", "valence_top_at": "Γ", "conduction_bottom_at": "Γ", "least_direct_gap_eV": 1.12, "band_gap_with_spin_orbit_eV": 1.04, "least_direct_gap_with_spin_orbit_eV": 1.04}, "ground_state": {"method": "r²SCAN+rVV10", "program": "dft", "energy_above_hull_meV_per_atom": 2, "band_gap_eV": 0.47, "band_gap_with_spin_orbit_eV": 0.43, "magnetic_order": "none"}, "notes_on_the_results": {"notes": ["The coupling changes the ground state's gap by at most a third, and on average narrows its direct gaps by under a third of the least one, so the bands are taken not to be inverted by it."]}, "run_times": {"this_property": ["HSE06 single point (9 atoms, 4×4×4 k-mesh): 8 s on 16 vCPUs (Intel Xeon).", "HSE06 single point with band energies (9 atoms, 3×3×3 k-mesh, bands at 3 k-points): 6 s on 16 vCPUs (AMD EPYC 9R45).", "HSE06+SOC single point (9 atoms, 4×4×4 k-mesh): 53 s on 16 vCPUs (AMD EPYC 9R45).", "Together these used 18 vCPU-minutes."]}}